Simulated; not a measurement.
{"formula": "TlMnPuSe3", "space_group": "Cmcm", "property": "Bader charges", "method": {"name": "r²SCAN+rVV10, with Bader's analysis of the density", "program": "our DFT code", "known_error": "In our tests on over 100 crystals, our DFT code's and VASP's mean charges of an element differed by 0.01 e in the median, and by about 0.3 e at most, in perchlorates, where our DFT code's match a calculation with all the electrons."}, "notes": ["Sites are numbered by element in the order of the structure's list, and are given only where an element's atoms differ by 0.05 e or more.", "A Bader charge is not an oxidation state: in a salt it's usually smaller, and in an alloy it also counts how the atoms share the space.", "Our own script averages the atoms' charges, and gives any maximum of the density on a bond between two like atoms of a non-metal or metalloid to those atoms.", "The values leave out spin–orbit coupling.", "The remaining notes are on the crystal's structure and ground state.", "A partly filled 5f shell has several states in r²SCAN, and a calculation can end in one that is up to 0.1 eV per atom above the lowest, with another gap and another ranking of the magnetic orders.", "r²SCAN puts the filled 5f levels of plutonium too high and the empty ones too low, so the real gap may be much wider than r²SCAN's.", "With spin–orbit coupling a gap in r²SCAN+rVV10 is usually too narrow, so it needn't be nearer the real one than the gap without.", "r²SCAN+rVV10 can choose the wrong magnetic order, or give one to a crystal that really has none."], "caution": "The crystal's structure or ground state is in some doubt; see the notes after the results.", "structure": {"cell": {"a": 4.234, "b": 14.047, "c": 11.249}, "sites": [["Tl", "4c", 0, 0.2511, 0.25], ["Mn", "4c", 0, 0.5398, 0.25], ["Pu", "4a", 0, 0, 0], ["Se", "4c", 0, 0.9369, 0.25], ["Se", "8f", 0, 0.3663, 0.5631]], "relaxed_in": "r²SCAN+rVV10", "starting_structure": "a calculated one from the Alexandria database"}, "values": {"mean_charges_e": {"Tl": 0.6, "Mn": 1.02, "Pu": 1.7, "Se": -1.11}, "charges_of_unlike_sites_e": {"Se1": -1.14, "Se2": -1.09}, "mean_basin_volumes_Å3": {"Tl": 30.8, "Mn": 13.9, "Pu": 21.3, "Se": 33.7}}, "ground_state": {"method": "r²SCAN+rVV10", "program": "our DFT code", "energy_above_hull_meV_per_atom": 34, "magnetic_order": "antiferromagnetic"}, "notes_on_the_results": {"notes": ["The remaining notes are on the crystal's structure and ground state.", "The ground state's moments on plutonium are the spins alone, without the orbital moments that spin–orbit coupling brings. The real moments on plutonium, and their order, may be quite different, or they may vanish.", "In its magnetic order, a distortion shifts atoms by up to 0.01 Å, which is averaged out in the structure that is given.", "The ground state's band edges weren't searched for again with spin–orbit coupling, so its gap with that may be too wide."]}, "run_times": {"this_property": ["Our DFT code, r²SCAN+rVV10 single point with Bader charges (24 atoms, 60 k-points, spin-polarised): 4.8 min on 16 vCPUs (Intel Xeon)."]}}